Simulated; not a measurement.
{"material": "MgCu₂ on ZnO(0001)", "family": "contacts to zinc oxide and gallium oxide", "design": {"semiconductor": "ZnO", "face": "(0001)", "contact": "MgCu2"}, "name": "MgCu₂ on ZnO(0001)", "semiconductor": "ZnO", "semiconductor_face": "(0001)", "contact": "MgCu2", "contact_structure": "relaxed from COD 1524810", "contact_space_group": "Fd-3m", "spin": "none, so any magnetic order is left out", "terminating_element": null, "segregated_element": null, "method": "Periodic cells of alternating semiconductor and contact, each with two interfaces and its own orientation of the contact, which takes the strain. The learned potential PET-MAD chose each cell's endings and arrangement. Our DFT code then relaxed all but the semiconductor's middle in r²SCAN (PAW, 480 eV). A barrier joins r²SCAN's Fermi level to the bulk's HSE06 band edges through the electrostatic potential in that middle, with spin–orbit coupling in the valence edge. It is the named face's, and the interface energy is the mean of that face's and the opposite one's. The interface energy is against the bulk semiconductor and the strained contact, whose strain energy is the learned potential's, at the chemical potentials given, which are in the middle of any range that is left free, and against the pure element for any added atoms. That with no reservoir has each cell at the potentials that favour it least, of those that the two crystals allow. A relaxation has settled once its forces are under 0.12 eV/Å and the next step promises under 0.03 eV, or once they are under 0.35 eV/Å and two steps have gained under 0.03 eV.", "check_against_measurements": {"summary": "This method failed its comparison with measurements on such contacts. Against published electron barriers of 28 contacts on ZnO and β-Ga₂O₃, it was 0.57 eV off (root mean square), and 0.28 eV too low on average. The difference between two contacts was 0.75 eV off, which is worse than the 0.25 eV of predicting none, as it makes barriers vary with the metal far more than measured ones do. Compounds and interface energies are unchecked. That comparison came before the search was made to favour stoichiometric faces, and a rerun of most of its cases was still worse than predicting none. The calculated gaps of ZnO and β-Ga₂O₃ are only 2.50 and 4.19 eV, against a measured 3.35 (as quoted in Allen's thesis, University of Canterbury, 2008) and 4.88 (as quoted by Mock et al., Physical Review B 96, 245205, 2017), so hole barriers are probably too low. So these values are this method's, and aren't known to be a real contact's.", "properties": {}}, "notes": ["on this polar face the barrier is rough, as the potential's slope in the semiconductor's middle is followed in a straight line to the face", "every interface is clean and at 0 K; the search lets the outer 3 to 4 Å of each crystal mix, which for a reactive metal can take up most or all of the contact, as that may be only 11 Å thick", "the search is short and can miss the lowest arrangement, and the barriers have no image lowering or band bending", "the k-mesh is shifted to leave out the zone's centre, so states at a band's very edge aren't sampled; a negative barrier means that the Fermi level lies in the band, and its size is rough", "VASP supplied the band edges' small steps from the k-mesh to the true extrema, and the spin–orbit shift", "in choosing the cells, any more or less O than a stoichiometric face has was priced at whichever end of the semiconductor's range of chemical potentials favours it least", "the search could add or remove outer atoms, so the element that meets the contact needn't be the one that usually ends this face"], "caution": "Some of these results are doubtful; see the notes after them.", "electron_barrier_eV": -0.85, "hole_barrier_eV": 3.35, "hse06_band_gap_eV": 2.5, "interface_energy_J_per_m2": -2.58, "interface_energy_with_no_reservoir_J_per_m2": -0.57, "values_are": "means over the cells", "cells_without_a_result": 0, "barrier_standard_error_eV": 0.27, "barrier_standard_error_is": "from the 0.27 eV by which such a contact's cells usually scatter", "chemical_potentials_against_the_elements_eV": {"Zn": -1.64, "O": -1.64, "Mg": -0.19, "Cu": -0.1}, "cells": [{"contact_face": "(111)", "contact_strains_percent": [0.6, 0.6], "area_angstrom2": 63.6, "formula": "Cu39Mg26O63Zn54", "electron_barrier_eV": -0.85, "hole_barrier_eV": 3.35, "interface_energy_J_per_m2": -2.58, "rough_electron_barrier_at_the_opposite_face_eV": -0.07, "depth_of_the_deepest_atom_whose_bonding_differs_from_the_bulks_angstrom": 5.1, "k_mesh": [4, 4, 1], "largest_force_eV_per_angstrom": 0.117, "relaxation_settled": true, "thickest_mixed_layer_angstrom": 2.1, "contact_atoms": 65, "contact_atoms_over_3.6_angstrom_from_the_semiconductors": 40, "structure_from_the_learned_potential": {"lattice_angstrom": [[-1.619, 8.415, 0.0], [-6.478, -5.61, 0.0], [0.01, -0.329, 36.309]], "species": ["Cu", "Cu", "Cu", "Cu", "Cu", "Cu", "Cu", "Cu", "Cu", "Mg", "Mg", "Mg", "Cu", "Cu", "Cu", "Mg", "O", "O", "O", "O", "O", "O", "O", "Mg", "Zn", "Zn", "Mg", "Zn", "Zn", "Zn", "O", "O", "O", "O", "O", "O", "O", "Zn", "Zn", "Zn", "Zn", "Zn", "Zn", "Zn", "O", "O", "O", "O", "O", "O", "O", "Zn", "Zn", "Zn", "Zn", "Zn", "Zn", "Zn", "O", "O", "O", "O", "O", "O", "O", "Zn", "Zn", "Zn", "Zn", "Zn", "Zn", "Zn", "O", "O", "O", "O", "O", "O", "O", "Zn", "Zn", "Zn", "Zn", "Zn", "Zn", "Zn", "O", "O", "O", "O", "O", "O", "O", "Zn", "Zn", "Zn", "Zn", "Zn", "Zn", "Zn", "O", "O", "O", "O", "O", "O", "O", "Zn", "Zn", "Zn", "Zn", "Zn", "Zn", "Zn", "Zn", "Zn", "Zn", "Zn", "Zn", "O", "O", "O", "O", "O", "Zn", "O", "O", "Zn", "Mg", "Mg", "Mg", "Mg", "O", "O", "Mg", "O", "O", "Mg", "O", "O", "O", "Mg", "Mg", "Cu", "Cu", "Cu", "Cu", "Cu", "Cu", "Cu", "Cu", "Cu", "Cu", "Cu", "Cu", "Mg", "Mg", "Mg", "Cu", "Cu", "Cu", "Mg", "Mg", "Mg", "Cu", "Cu", "Cu", "Cu", "Cu", "Cu", "Cu", "Cu", "Cu", "Mg", "Mg", "Mg", "Cu", "Cu", "Cu", "Mg", "Mg", "Mg"], "cartesian_positions_angstrom": [[-7.369, 3.167, -14.59], [-5.033, -2.907, -14.544], [-4.258, 6.026, -14.47], [-0.952, 2.226, -14.498], [-2.583, 4.127, -14.476], [-5.831, 1.335, -14.45], [-1.778, 6.495, -14.439], [-3.364, 1.768, -14.354], [-4.274, -0.578, -14.347], [-5.014, 3.568, -12.954], [-6.72, -0.849, -12.907], [-1.127, 0.051, -12.708], [-2.153, 2.847, -12.508], [-3.043, 5.499, -12.501], [-4.078, -2.215, -12.491], [-4.542, 0.843, -12.079], [-4.914, 2.696, -11.068], [-6.338, -0.009, -11.034], [-0.176, 0.013, -10.944], [-4.774, -2.841, -10.752], [-3.291, 0.104, -10.738], [-1.582, 2.874, -10.671], [-3.164, 5.614, -10.576], [-6.619, 1.908, -10.314], [-6.444, -3.765, -10.215], [-4.788, 4.596, -10.125], [-1.492, 4.729, -10.085], [-1.715, -0.912, -10.053], [-4.824, -1.015, -10.033], [-3.178, 1.965, -10.007], [-6.504, 1.869, -8.324], [-6.465, -3.751, -8.226], [-4.854, 4.636, -8.177], [-1.571, 4.693, -8.142], [-1.638, -0.93, -8.118], [-4.862, -0.931, -8.117], [-3.248, 1.898, -8.098], [-3.229, 5.583, -7.517], [-8.087, 2.807, -7.533], [-4.857, -2.835, -7.515], [-1.572, 2.82, -7.502], [-4.924, 2.778, -7.506], [-6.471, 0.056, -7.488], [-3.241, 0.014, -7.461], [-4.859, -2.809, -5.556], [-6.474, 0.015, -5.542], [-3.24, 0.006, -5.514], [-4.873, 2.802, -5.556], [0.005, -0.0, -5.572], [-1.612, 2.806, -5.544], [-3.239, 5.606, -5.552], [-6.476, -3.746, -4.896], [-1.618, 4.677, -4.898], [-4.862, -0.942, -4.895], [-6.486, 1.877, -4.884], [-1.613, -0.94, -4.901], [-3.241, 1.883, -4.898], [-4.858, 4.675, -4.899], [-6.478, -3.74, -2.929], [-1.619, 4.675, -2.929], [-4.858, -0.935, -2.929], [-6.478, 1.87, -2.929], [-1.619, -0.935, -2.929], [-3.239, 1.87, -2.929], [-4.858, 4.675, -2.929], [-4.858, -2.805, -2.296], [-6.478, 0.0, -2.296], [-3.239, 0.0, -2.296], [-4.858, 2.805, -2.296], [0.0, 0.0, -2.296], [-1.619, 2.805, -2.296], [-3.239, 5.61, -2.296], [-4.858, -2.805, -0.316], [-6.478, 0.0, -0.316], [-3.239, 0.0, -0.316], [-4.858, 2.805, -0.316], [0.0, 0.0, -0.316], [-1.619, 2.805, -0.316], [-3.239, 5.61, -0.316], [-6.478, -3.74, 0.316], [-1.619, 4.675, 0.316], [-4.858, -0.935, 0.316], [-6.478, 1.87, 0.316], [-1.619, -0.935, 0.316], [-3.239, 1.87, 0.316], [-4.858, 4.675, 0.316], [-6.478, -3.74, 2.296], [-1.619, 4.675, 2.296], [-4.858, -0.935, 2.296], [-6.478, 1.87, 2.296], [-1.619, -0.935, 2.296], [-3.239, 1.87, 2.296], [-4.858, 4.675, 2.296], [-4.858, -2.805, 2.929], [-6.478, 0.0, 2.929], [-3.239, 0.0, 2.929], [-4.858, 2.805, 2.929], [0.0, 0.0, 2.929], [-1.619, 2.805, 2.929], [-3.239, 5.61, 2.929], [-4.914, -2.767, 4.901], [-6.48, 0.01, 4.913], [-3.211, -0.032, 4.974], [-4.812, 2.836, 4.912], [-0.047, 0.009, 4.946], [-1.61, 2.791, 4.937], [-3.245, 5.565, 4.918], [-6.475, -3.753, 5.565], [-1.646, 4.677, 5.63], [-4.856, -0.916, 5.522], [-6.472, 1.915, 5.392], [-1.605, -1.021, 5.582], [-3.228, 1.844, 5.524], [-4.899, 4.746, 5.621], [-3.078, -0.052, 8.065], [-4.954, 3.266, 7.572], [-6.737, -0.087, 7.572], [-1.578, 3.198, 7.644], [-4.529, -2.924, 7.728], [-1.525, -1.145, 7.618], [-3.107, 1.868, 7.581], [-4.831, -0.93, 7.657], [-6.474, -3.696, 7.729], [-6.382, 1.909, 7.382], [0.08, -0.102, 8.086], [-3.838, 4.067, 8.936], [-0.584, 5.696, 9.463], [-2.795, 5.692, 8.792], [-3.351, 2.261, 9.668], [-5.183, -0.752, 9.827], [-6.692, 1.713, 10.7], [-6.414, -3.66, 9.89], [-0.087, 0.037, 10.088], [-4.711, -2.708, 10.042], [-4.685, 4.546, 10.67], [-3.102, 5.845, 10.804], [-1.551, 2.964, 10.236], [-1.408, 4.806, 11.081], [-4.917, 2.524, 10.904], [-3.406, 0.211, 10.143], [-6.064, -0.045, 11.755], [-1.745, -0.634, 11.035], [-4.328, 0.92, 12.022], [-1.799, 2.286, 12.009], [-4.69, -2.362, 12.019], [-6.109, -4.224, 12.966], [-2.926, -1.387, 13.746], [-2.052, 0.886, 13.813], [-1.992, 7.532, 13.814], [-6.125, 2.416, 13.911], [-3.581, 2.825, 13.858], [-6.754, 0.025, 13.718], [-5.318, 4.696, 13.819], [-5.259, -1.927, 14.187], [-1.168, 3.246, 14.039], [-4.433, 0.504, 15.283], [-6.095, -4.192, 15.506], [-2.81, 5.2, 15.058], [-1.787, -0.483, 15.798], [-4.944, 3.337, 15.818], [-6.677, -1.218, 15.906], [-7.158, 1.404, 16.316], [-2.324, 2.401, 16.384], [-3.853, -2.309, 16.411], [-3.111, 6.59, 17.837], [-4.716, 1.916, 17.849], [-6.359, -2.73, 17.828], [-3.105, 0.043, 17.842], [-6.339, 3.778, 17.827], [-1.507, 4.74, 17.9], [-0.691, 0.499, 17.826], [-3.913, 4.256, 17.841], [-5.534, -0.4, 17.906], [-7.166, 1.448, 19.336], [-2.299, 2.374, 19.37], [-3.923, -2.27, 19.372], [-4.404, 0.509, 19.9], [-6.098, -4.137, 19.791], [-2.884, 5.206, 19.856], [-1.773, -0.426, 20.453], [-4.982, 3.316, 20.328], [-6.634, -1.34, 20.37]]}, "structure_relaxed_in_r2scan": {"lattice_angstrom": [[-1.619, 8.415, 0.0], [-6.478, -5.61, 0.0], [0.025, -0.342, 36.327]], "species": ["Cu", "Cu", "Cu", "Cu", "Cu", "Cu", "Cu", "Cu", "Cu", "Mg", "Mg", "Mg", "Cu", "Cu", "Cu", "Mg", "O", "O", "O", "O", "O", "O", "O", "Mg", "Zn", "Zn", "Mg", "Zn", "Zn", "Zn", "O", "O", "O", "O", "O", "O", "O", "Zn", "Zn", "Zn", "Zn", "Zn", "Zn", "Zn", "O", "O", "O", "O", "O", "O", "O", "Zn", "Zn", "Zn", "Zn", "Zn", "Zn", "Zn", "O", "O", "O", "O", "O", "O", "O", "Zn", "Zn", "Zn", "Zn", "Zn", "Zn", "Zn", "O", "O", "O", "O", "O", "O", "O", "Zn", "Zn", "Zn", "Zn", "Zn", "Zn", "Zn", "O", "O", "O", "O", "O", "O", "O", "Zn", "Zn", "Zn", "Zn", "Zn", "Zn", "Zn", "O", "O", "O", "O", "O", "O", "O", "Zn", "Zn", "Zn", "Zn", "Zn", "Zn", "Zn", "Zn", "Zn", "Zn", "Zn", "Zn", "O", "O", "O", "O", "O", "Zn", "O", "O", "Zn", "Mg", "Mg", "Mg", "Mg", "O", "O", "Mg", "O", "O", "Mg", "O", "O", "O", "Mg", "Mg", "Cu", "Cu", "Cu", "Cu", "Cu", "Cu", "Cu", "Cu", "Cu", "Cu", "Cu", "Cu", "Mg", "Mg", "Mg", "Cu", "Cu", "Cu", "Mg", "Mg", "Mg", "Cu", "Cu", "Cu", "Cu", "Cu", "Cu", "Cu", "Cu", "Cu", "Mg", "Mg", "Mg", "Cu", "Cu", "Cu", "Mg", "Mg", "Mg"], "cartesian_positions_angstrom": [[-7.356, 3.162, -14.614], [-5.027, -2.908, -14.549], [-4.255, 6.016, -14.482], [-0.954, 2.226, -14.518], [-2.575, 4.134, -14.487], [-5.828, 1.328, -14.459], [-1.774, 6.493, -14.444], [-3.352, 1.767, -14.384], [-4.272, -0.575, -14.371], [-5.029, 3.561, -12.967], [-6.723, -0.824, -12.909], [-1.062, 0.046, -12.723], [-2.158, 2.843, -12.516], [-3.052, 5.503, -12.504], [-4.082, -2.212, -12.498], [-4.504, 0.823, -12.097], [-4.903, 2.697, -11.056], [-6.346, -0.015, -11.006], [-0.18, 0.01, -10.919], [-4.774, -2.837, -10.734], [-3.312, 0.104, -10.699], [-1.591, 2.872, -10.659], [-3.176, 5.612, -10.566], [-6.612, 1.903, -10.33], [-6.448, -3.762, -10.219], [-4.798, 4.592, -10.13], [-1.506, 4.728, -10.093], [-1.73, -0.91, -10.059], [-4.845, -1.009, -10.027], [-3.188, 1.968, -10.007], [-6.505, 1.868, -8.334], [-6.467, -3.751, -8.217], [-4.855, 4.634, -8.172], [-1.572, 4.693, -8.145], [-1.642, -0.931, -8.114], [-4.865, -0.934, -8.104], [-3.249, 1.9, -8.091], [-3.23, 5.584, -7.523], [-8.087, 2.804, -7.541], [-4.858, -2.836, -7.518], [-1.574, 2.821, -7.505], [-4.928, 2.776, -7.509], [-6.472, 0.059, -7.49], [-3.242, 0.015, -7.465], [-4.859, -2.81, -5.551], [-6.475, 0.016, -5.537], [-3.24, 0.005, -5.51], [-4.874, 2.801, -5.551], [0.004, -0.001, -5.572], [-1.611, 2.806, -5.541], [-3.24, 5.604, -5.551], [-6.476, -3.747, -4.901], [-1.618, 4.678, -4.903], [-4.862, -0.942, -4.9], [-6.487, 1.879, -4.887], [-1.613, -0.94, -4.906], [-3.241, 1.884, -4.903], [-4.858, 4.675, -4.903], [-6.478, -3.74, -2.929], [-1.619, 4.675, -2.929], [-4.858, -0.935, -2.929], [-6.478, 1.87, -2.929], [-1.619, -0.935, -2.929], [-3.239, 1.87, -2.929], [-4.858, 4.675, -2.929], [-4.858, -2.805, -2.296], [-6.478, 0.0, -2.296], [-3.239, 0.0, -2.296], [-4.858, 2.805, -2.296], [0.0, 0.0, -2.296], [-1.619, 2.805, -2.296], [-3.239, 5.61, -2.296], [-4.858, -2.805, -0.316], [-6.478, 0.0, -0.316], [-3.239, 0.0, -0.316], [-4.858, 2.805, -0.316], [0.0, 0.0, -0.316], [-1.619, 2.805, -0.316], [-3.239, 5.61, -0.316], [-6.478, -3.74, 0.316], [-1.619, 4.675, 0.316], [-4.858, -0.935, 0.316], [-6.478, 1.87, 0.316], [-1.619, -0.935, 0.316], [-3.239, 1.87, 0.316], [-4.858, 4.675, 0.316], [-6.478, -3.74, 2.296], [-1.619, 4.675, 2.296], [-4.858, -0.935, 2.296], [-6.478, 1.87, 2.296], [-1.619, -0.935, 2.296], [-3.239, 1.87, 2.296], [-4.858, 4.675, 2.296], [-4.858, -2.805, 2.929], [-6.478, 0.0, 2.929], [-3.239, 0.0, 2.929], [-4.858, 2.805, 2.929], [0.0, 0.0, 2.929], [-1.619, 2.805, 2.929], [-3.239, 5.61, 2.929], [-4.925, -2.766, 4.895], [-6.482, 0.01, 4.914], [-3.208, -0.038, 4.969], [-4.804, 2.841, 4.919], [-0.048, 0.018, 4.946], [-1.609, 2.784, 4.924], [-3.243, 5.544, 4.925], [-6.482, -3.739, 5.604], [-1.636, 4.644, 5.644], [-4.857, -0.918, 5.532], [-6.47, 1.921, 5.385], [-1.599, -1.032, 5.574], [-3.216, 1.842, 5.528], [-4.918, 4.758, 5.632], [-3.082, -0.049, 8.067], [-4.934, 3.238, 7.568], [-6.747, -0.097, 7.562], [-1.587, 3.224, 7.765], [-4.53, -2.928, 7.77], [-1.535, -1.137, 7.602], [-3.123, 1.872, 7.57], [-4.832, -0.93, 7.64], [-6.481, -3.7, 7.722], [-6.379, 1.904, 7.372], [0.079, -0.105, 8.079], [-3.829, 4.07, 8.908], [-0.584, 5.704, 9.44], [-2.8, 5.718, 8.794], [-3.373, 2.242, 9.651], [-5.18, -0.738, 9.824], [-6.704, 1.707, 10.699], [-6.41, -3.678, 9.899], [-0.091, 0.018, 10.06], [-4.711, -2.707, 9.979], [-4.683, 4.546, 10.663], [-3.094, 5.842, 10.777], [-1.553, 2.972, 10.133], [-1.402, 4.794, 11.061], [-4.933, 2.516, 10.851], [-3.391, 0.208, 10.1], [-6.052, -0.067, 11.712], [-1.746, -0.638, 11.051], [-4.349, 0.938, 12.037], [-1.816, 2.29, 11.964], [-4.68, -2.368, 12.0], [-6.122, -4.194, 12.962], [-2.932, -1.369, 13.751], [-2.079, 0.902, 13.784], [-2.008, 7.573, 13.826], [-6.134, 2.428, 13.911], [-3.601, 2.828, 13.844], [-6.778, 0.052, 13.736], [-5.319, 4.706, 13.806], [-5.27, -1.932, 14.158], [-1.185, 3.262, 14.003], [-4.438, 0.513, 15.296], [-6.107, -4.183, 15.508], [-2.826, 5.209, 15.071], [-1.808, -0.458, 15.813], [-4.953, 3.345, 15.814], [-6.676, -1.241, 15.89], [-7.165, 1.403, 16.325], [-2.321, 2.406, 16.39], [-3.86, -2.298, 16.397], [-3.113, 6.587, 17.823], [-4.718, 1.913, 17.833], [-6.354, -2.734, 17.848], [-3.1, 0.048, 17.86], [-6.336, 3.774, 17.823], [-1.5, 4.729, 17.89], [-0.688, 0.492, 17.839], [-3.914, 4.251, 17.838], [-5.534, -0.407, 17.895], [-7.162, 1.437, 19.334], [-2.292, 2.374, 19.375], [-3.917, -2.272, 19.366], [-4.407, 0.511, 19.893], [-6.081, -4.154, 19.8], [-2.868, 5.206, 19.846], [-1.764, -0.434, 20.473], [-4.966, 3.303, 20.345], [-6.618, -1.343, 20.383]]}}], "notes_on_the_results": {"notes": ["in cell 1 one or more of the contact's atoms have at least four O neighbours, as in their oxide, which the mixed layer's thickness can miss; the barrier is that of this reacted interface", "in cell 1 the two interfaces together hold much more O than the semiconductor's formula gives, as the search could add and remove atoms; a real contact with less O to draw on could have another barrier", "at electron barriers under 0.37 eV the Fermi level is inside r²SCAN's own conduction band, whose electrons may hold the barrier up", "in its cell the two crystals have mixed, so the interface isn't abrupt: the barrier there is that of the mixed layer found, and not of the contact's own crystal and face, and the interface energy includes the heat of that reaction, as far as this thin cell and short search let it go", "the search could add or remove atoms at the chemical potentials given, as if from a reservoir, and the interface energy includes what that gained; had the two crystals been their only source, with pure elements left over, the same cells would give −0.57 J/m², or less if those elements reacted in turn"]}, "run_times": ["structure search with the learned potential PET-MAD (182 atoms): 773 s on 16 vCPUs (AMD EPYC).", "r²SCAN relaxation in our DFT code (182 atoms): 378 s on 16 vCPUs (Intel Xeon).", "r²SCAN single point in our DFT code (182 atoms): 2,964 s on 16 vCPUs (Intel Xeon)."]}